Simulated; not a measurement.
{"series": "On LaF₃(0001), a reagent hands one OCH₃ to one La atom, and leaves with one of the surface's halogen atoms", "what_changes": "the reagent", "about": "These values are gathered from the members' own records, and the series may have further members that aren't given here. A pair of members is compared in the methods that have both. The methods disagree on it if two put it in opposite orders, each by more than any stated margin, and it's otherwise too close to tell if one is within that margin. Signs are counted likewise. A percentage is null where the mean size is within the margin. Agreement between methods doesn't show that they're right.", "quantities": [{"quantity": "the barrier from the lowest earlier minimum on the surface to the saddle, in eV", "methods_and_checks": ["A model of a step in thermal atomic layer etching. Materials and reagents are varied systematically, so this pair needn't be a known or workable etch. A star marks what is bound to the surface. Each gas is the one written molecule, though some would condense or form dimers, as those of Al and Ga do strongly. Plane-wave PAW DFT on slabs in the DFT code, with no zero-point terms. A learned potential proposed the structures, r²SCAN+rVV10 converged them, and any other method is a single point on those. This sort missed our check against the temperatures at which chlorosilanes begin to exchange Cl for F on fluoride powders, which tests only an order. Over 14 cases, the path's highest point over the free reagent in r²SCAN+rVV10 put 16 of 22 like pairs (73%) in the measured order, where the mark was 75% and chance gives 50%. No other reagent or sort of surface was tested. Si(CH₃)₄, which doesn't react, lay above SiCl₄ on 5 of the 5 fluorides that have both values, where the mark was 5 of 6. No single step's measured barrier was found. RPBE has no dispersion term, so can put a state that dispersion binds, as it does a large adsorbed molecule, far too high. The methods' agreement is therefore also counted without it. A search with twice the effort and another seed led DFT to a highest saddle or a product over 0.1 eV lower in 8 of 28 repeated cases (by up to 1.19 eV), and to another sort of outcome in 3. On bare oxides alone, it found a lower one in 4 of 7. "], "members": [{"member": "Al(CH₃)₂(OCH₃)", "note": "F* + Al(CH₃)₂(OCH₃) → OCH₃* + AlF(CH₃)₂. Al goes to a bridging F that isn't bonded to that La atom. The Al–F bond is already made at the path's start, and its forming may have a barrier. The path starts after a move of one of the surface's F, whose barrier is unknown. In r²SCAN+rVV10 this path's own products lie 1.0 eV above the saddle. No path was converged up to one of its minima, so a higher saddle may lie there. Its own record lists a doubt.", "r²SCAN+rVV10": 1.27, "HSE06-D3(BJ)": 1.27, "rev-vdW-DF2": 1.16, "RPBE": 1.08, "ωB97M-V": 1.31}, {"member": "B(OCH₃)₃", "note": "F* + B(OCH₃)₃ → OCH₃* + BF(OCH₃)₂. B goes to a bridging F that isn't bonded to that La atom. The B–F bond is already made at the path's start, so its saddle is only a later part's, and an earlier one may lie higher. In r²SCAN+rVV10 this path's own products lie 0.4 eV above the saddle. In r²SCAN+rVV10 another proposed path, which wasn't followed, has a saddle 0.9 eV lower. Its own record lists a doubt.", "r²SCAN+rVV10": 1.2, "HSE06-D3(BJ)": 1.25, "rev-vdW-DF2": 1.12, "RPBE": 1.08, "ωB97M-V": 1.21}], "agreement": {"margin": 0.03, "all methods but RPBE": {"on_each_member's_sign": {"agree": 2, "disagree": 0}, "on_each_pair's_order": {"agree": 0, "disagree": 0, "too_close_to_tell": 1}}, "all methods": {"on_each_member's_sign": {"agree": 2, "disagree": 0}, "on_each_pair's_order": {"agree": 0, "disagree": 0, "too_close_to_tell": 1}}, "HSE06-D3(BJ) against r²SCAN+rVV10": {"on_each_member's_sign": {"agree": 2, "disagree": 0}, "on_each_pair's_order": {"agree": 0, "disagree": 0, "too_close_to_tell": 1}, "mean_difference": 0.025, "mean_absolute_difference_as_percent_of_the_mean_size": 2.0, "mean_absolute_difference_in_changes_between_members_as_percent_of_their_mean_size": 71.4}, "rev-vdW-DF2 against r²SCAN+rVV10": {"on_each_member's_sign": {"agree": 2, "disagree": 0}, "on_each_pair's_order": {"agree": 1, "disagree": 0}, "mean_difference": -0.095, "mean_absolute_difference_as_percent_of_the_mean_size": 7.7, "mean_absolute_difference_in_changes_between_members_as_percent_of_their_mean_size": 42.9}, "ωB97M-V against r²SCAN+rVV10": {"on_each_member's_sign": {"agree": 2, "disagree": 0}, "on_each_pair's_order": {"agree": 1, "disagree": 0}, "mean_difference": 0.025, "mean_absolute_difference_as_percent_of_the_mean_size": 2.0, "mean_absolute_difference_in_changes_between_members_as_percent_of_their_mean_size": 42.9}, "RPBE against r²SCAN+rVV10": {"on_each_member's_sign": {"agree": 2, "disagree": 0}, "on_each_pair's_order": {"agree": 0, "disagree": 0, "too_close_to_tell": 1}, "mean_difference": -0.155, "mean_absolute_difference_as_percent_of_the_mean_size": 12.6, "mean_absolute_difference_in_changes_between_members_as_percent_of_their_mean_size": 100.0}}}, {"quantity": "the largest rise on the whole way from the reactants to the products, any desorption included, in eV", "methods_and_checks": ["A model of a step in thermal atomic layer etching. Materials and reagents are varied systematically, so this pair needn't be a known or workable etch. A star marks what is bound to the surface. Each gas is the one written molecule, though some would condense or form dimers, as those of Al and Ga do strongly. Plane-wave PAW DFT on slabs in the DFT code, with no zero-point terms. A learned potential proposed the structures, r²SCAN+rVV10 converged them, and any other method is a single point on those. This sort missed our check against the temperatures at which chlorosilanes begin to exchange Cl for F on fluoride powders, which tests only an order. Over 14 cases, the path's highest point over the free reagent in r²SCAN+rVV10 put 16 of 22 like pairs (73%) in the measured order, where the mark was 75% and chance gives 50%. No other reagent or sort of surface was tested. Si(CH₃)₄, which doesn't react, lay above SiCl₄ on 5 of the 5 fluorides that have both values, where the mark was 5 of 6. No single step's measured barrier was found. RPBE has no dispersion term, so can put a state that dispersion binds, as it does a large adsorbed molecule, far too high. The methods' agreement is therefore also counted without it. A search with twice the effort and another seed led DFT to a highest saddle or a product over 0.1 eV lower in 8 of 28 repeated cases (by up to 1.19 eV), and to another sort of outcome in 3. On bare oxides alone, it found a lower one in 4 of 7. "], "members": [{"member": "Al(CH₃)₂(OCH₃)", "note": "F* + Al(CH₃)₂(OCH₃) → OCH₃* + AlF(CH₃)₂. Al goes to a bridging F that isn't bonded to that La atom. The Al–F bond is already made at the path's start, and its forming may have a barrier. The path starts after a move of one of the surface's F, whose barrier is unknown. In r²SCAN+rVV10 this path's own products lie 1.0 eV above the saddle. No path was converged up to one of its minima, so a higher saddle may lie there. Its own record lists a doubt.", "r²SCAN+rVV10": 2.25, "HSE06-D3(BJ)": 2.25, "rev-vdW-DF2": 1.89, "RPBE": 1.08, "ωB97M-V": 2.21}, {"member": "B(OCH₃)₃", "note": "F* + B(OCH₃)₃ → OCH₃* + BF(OCH₃)₂. B goes to a bridging F that isn't bonded to that La atom. The B–F bond is already made at the path's start, so its saddle is only a later part's, and an earlier one may lie higher. In r²SCAN+rVV10 this path's own products lie 0.4 eV above the saddle. In r²SCAN+rVV10 another proposed path, which wasn't followed, has a saddle 0.9 eV lower. Its own record lists a doubt.", "r²SCAN+rVV10": 1.64, "HSE06-D3(BJ)": 1.58, "rev-vdW-DF2": 1.35, "RPBE": 1.39, "ωB97M-V": 1.7}], "agreement": {"margin": 0.03, "all methods but RPBE": {"on_each_member's_sign": {"agree": 2, "disagree": 0}, "on_each_pair's_order": {"agree": 1, "disagree": 0}}, "all methods": {"on_each_member's_sign": {"agree": 2, "disagree": 0}, "on_each_pair's_order": {"agree": 0, "disagree": 1}}, "HSE06-D3(BJ) against r²SCAN+rVV10": {"on_each_member's_sign": {"agree": 2, "disagree": 0}, "on_each_pair's_order": {"agree": 1, "disagree": 0}, "mean_difference": -0.03, "mean_absolute_difference_as_percent_of_the_mean_size": 1.5, "mean_absolute_difference_in_changes_between_members_as_percent_of_their_mean_size": 9.8}, "rev-vdW-DF2 against r²SCAN+rVV10": {"on_each_member's_sign": {"agree": 2, "disagree": 0}, "on_each_pair's_order": {"agree": 1, "disagree": 0}, "mean_difference": -0.325, "mean_absolute_difference_as_percent_of_the_mean_size": 16.7, "mean_absolute_difference_in_changes_between_members_as_percent_of_their_mean_size": 11.5}, "ωB97M-V against r²SCAN+rVV10": {"on_each_member's_sign": {"agree": 2, "disagree": 0}, "on_each_pair's_order": {"agree": 1, "disagree": 0}, "mean_difference": 0.01, "mean_absolute_difference_as_percent_of_the_mean_size": 2.6, "mean_absolute_difference_in_changes_between_members_as_percent_of_their_mean_size": 16.4}, "RPBE against r²SCAN+rVV10": {"on_each_member's_sign": {"agree": 2, "disagree": 0}, "on_each_pair's_order": {"agree": 0, "disagree": 1}, "mean_difference": -0.71, "mean_absolute_difference_as_percent_of_the_mean_size": 36.5, "mean_absolute_difference_in_changes_between_members_as_percent_of_their_mean_size": 150.8}}}, {"quantity": "the saddle's energy from the gas, in eV", "methods_and_checks": ["A model of a step in thermal atomic layer etching. Materials and reagents are varied systematically, so this pair needn't be a known or workable etch. A star marks what is bound to the surface. Each gas is the one written molecule, though some would condense or form dimers, as those of Al and Ga do strongly. Plane-wave PAW DFT on slabs in the DFT code, with no zero-point terms. A learned potential proposed the structures, r²SCAN+rVV10 converged them, and any other method is a single point on those. This sort missed our check against the temperatures at which chlorosilanes begin to exchange Cl for F on fluoride powders, which tests only an order. Over 14 cases, the path's highest point over the free reagent in r²SCAN+rVV10 put 16 of 22 like pairs (73%) in the measured order, where the mark was 75% and chance gives 50%. No other reagent or sort of surface was tested. Si(CH₃)₄, which doesn't react, lay above SiCl₄ on 5 of the 5 fluorides that have both values, where the mark was 5 of 6. No single step's measured barrier was found. RPBE has no dispersion term, so can put a state that dispersion binds, as it does a large adsorbed molecule, far too high. The methods' agreement is therefore also counted without it. A search with twice the effort and another seed led DFT to a highest saddle or a product over 0.1 eV lower in 8 of 28 repeated cases (by up to 1.19 eV), and to another sort of outcome in 3. On bare oxides alone, it found a lower one in 4 of 7. "], "members": [{"member": "Al(CH₃)₂(OCH₃)", "note": "F* + Al(CH₃)₂(OCH₃) → OCH₃* + AlF(CH₃)₂. Al goes to a bridging F that isn't bonded to that La atom. The Al–F bond is already made at the path's start, and its forming may have a barrier. The path starts after a move of one of the surface's F, whose barrier is unknown. In r²SCAN+rVV10 this path's own products lie 1.0 eV above the saddle. No path was converged up to one of its minima, so a higher saddle may lie there. Its own record lists a doubt.", "r²SCAN+rVV10": -1.03, "HSE06-D3(BJ)": -1.07, "rev-vdW-DF2": -0.8, "RPBE": 0.19, "ωB97M-V": -0.97}, {"member": "B(OCH₃)₃", "note": "F* + B(OCH₃)₃ → OCH₃* + BF(OCH₃)₂. B goes to a bridging F that isn't bonded to that La atom. The B–F bond is already made at the path's start, so its saddle is only a later part's, and an earlier one may lie higher. In r²SCAN+rVV10 this path's own products lie 0.4 eV above the saddle. In r²SCAN+rVV10 another proposed path, which wasn't followed, has a saddle 0.9 eV lower. Its own record lists a doubt.", "r²SCAN+rVV10": -0.03, "HSE06-D3(BJ)": 0.03, "rev-vdW-DF2": 0.16, "RPBE": 1.39, "ωB97M-V": -0.07}], "agreement": {"margin": 0.03, "all methods but RPBE": {"on_each_member's_sign": {"agree": 1, "disagree": 1}, "on_each_pair's_order": {"agree": 1, "disagree": 0}}, "all methods": {"on_each_member's_sign": {"agree": 0, "disagree": 2}, "on_each_pair's_order": {"agree": 1, "disagree": 0}}, "HSE06-D3(BJ) against r²SCAN+rVV10": {"on_each_member's_sign": {"agree": 1, "disagree": 0, "too_close_to_tell": 1}, "on_each_pair's_order": {"agree": 1, "disagree": 0}, "mean_difference": 0.01, "mean_absolute_difference_as_percent_of_the_mean_size": 9.4, "mean_absolute_difference_in_changes_between_members_as_percent_of_their_mean_size": 10.0}, "rev-vdW-DF2 against r²SCAN+rVV10": {"on_each_member's_sign": {"agree": 1, "disagree": 0, "too_close_to_tell": 1}, "on_each_pair's_order": {"agree": 1, "disagree": 0}, "mean_difference": 0.21, "mean_absolute_difference_as_percent_of_the_mean_size": 39.6, "mean_absolute_difference_in_changes_between_members_as_percent_of_their_mean_size": 4.0}, "ωB97M-V against r²SCAN+rVV10": {"on_each_member's_sign": {"agree": 1, "disagree": 0, "too_close_to_tell": 1}, "on_each_pair's_order": {"agree": 1, "disagree": 0}, "mean_difference": 0.01, "mean_absolute_difference_as_percent_of_the_mean_size": 9.4, "mean_absolute_difference_in_changes_between_members_as_percent_of_their_mean_size": 10.0}, "RPBE against r²SCAN+rVV10": {"on_each_member's_sign": {"agree": 0, "disagree": 1, "too_close_to_tell": 1}, "on_each_pair's_order": {"agree": 1, "disagree": 0}, "mean_difference": 1.32, "mean_absolute_difference_as_percent_of_the_mean_size": 249.1, "mean_absolute_difference_in_changes_between_members_as_percent_of_their_mean_size": 20.0}}}, {"quantity": "the adsorption energy, in eV", "methods_and_checks": ["A model of a step in thermal atomic layer etching. Materials and reagents are varied systematically, so this pair needn't be a known or workable etch. A star marks what is bound to the surface. Each gas is the one written molecule, though some would condense or form dimers, as those of Al and Ga do strongly. Plane-wave PAW DFT on slabs in the DFT code, with no zero-point terms. A learned potential proposed the structures, r²SCAN+rVV10 converged them, and any other method is a single point on those. This sort missed our check against the temperatures at which chlorosilanes begin to exchange Cl for F on fluoride powders, which tests only an order. Over 14 cases, the path's highest point over the free reagent in r²SCAN+rVV10 put 16 of 22 like pairs (73%) in the measured order, where the mark was 75% and chance gives 50%. No other reagent or sort of surface was tested. Si(CH₃)₄, which doesn't react, lay above SiCl₄ on 5 of the 5 fluorides that have both values, where the mark was 5 of 6. No single step's measured barrier was found. RPBE has no dispersion term, so can put a state that dispersion binds, as it does a large adsorbed molecule, far too high. The methods' agreement is therefore also counted without it. A search with twice the effort and another seed led DFT to a highest saddle or a product over 0.1 eV lower in 8 of 28 repeated cases (by up to 1.19 eV), and to another sort of outcome in 3. On bare oxides alone, it found a lower one in 4 of 7. "], "members": [{"member": "Al(CH₃)₂(OCH₃)", "note": "F* + Al(CH₃)₂(OCH₃) → OCH₃* + AlF(CH₃)₂. The gas is bound as an adduct, by its Al to the surface's F. Its own record lists a doubt.", "r²SCAN+rVV10": -2.3, "HSE06-D3(BJ)": -2.34, "rev-vdW-DF2": -1.96, "RPBE": -0.89, "ωB97M-V": -2.28}, {"member": "B(OCH₃)₃", "note": "F* + B(OCH₃)₃ → OCH₃* + BF(OCH₃)₂. The gas is bound as an adduct, by its B to the surface's F. Its own record lists a doubt.", "r²SCAN+rVV10": -1.22, "HSE06-D3(BJ)": -1.23, "rev-vdW-DF2": -0.96, "RPBE": 0.31, "ωB97M-V": -1.28}], "agreement": {"margin": 0.03, "all methods but RPBE": {"on_each_member's_sign": {"agree": 2, "disagree": 0}, "on_each_pair's_order": {"agree": 1, "disagree": 0}}, "all methods": {"on_each_member's_sign": {"agree": 1, "disagree": 1}, "on_each_pair's_order": {"agree": 1, "disagree": 0}}, "HSE06-D3(BJ) against r²SCAN+rVV10": {"on_each_member's_sign": {"agree": 2, "disagree": 0}, "on_each_pair's_order": {"agree": 1, "disagree": 0}, "mean_difference": -0.025, "mean_absolute_difference_as_percent_of_the_mean_size": 1.4, "mean_absolute_difference_in_changes_between_members_as_percent_of_their_mean_size": 2.8}, "rev-vdW-DF2 against r²SCAN+rVV10": {"on_each_member's_sign": {"agree": 2, "disagree": 0}, "on_each_pair's_order": {"agree": 1, "disagree": 0}, "mean_difference": 0.3, "mean_absolute_difference_as_percent_of_the_mean_size": 17.0, "mean_absolute_difference_in_changes_between_members_as_percent_of_their_mean_size": 7.4}, "ωB97M-V against r²SCAN+rVV10": {"on_each_member's_sign": {"agree": 2, "disagree": 0}, "on_each_pair's_order": {"agree": 1, "disagree": 0}, "mean_difference": -0.02, "mean_absolute_difference_as_percent_of_the_mean_size": 2.3, "mean_absolute_difference_in_changes_between_members_as_percent_of_their_mean_size": 7.4}, "RPBE against r²SCAN+rVV10": {"on_each_member's_sign": {"agree": 1, "disagree": 1}, "on_each_pair's_order": {"agree": 1, "disagree": 0}, "mean_difference": 1.47, "mean_absolute_difference_as_percent_of_the_mean_size": 83.5, "mean_absolute_difference_in_changes_between_members_as_percent_of_their_mean_size": 11.1}}}, {"quantity": "the reaction energy, in eV", "methods_and_checks": ["A model of a step in thermal atomic layer etching. Materials and reagents are varied systematically, so this pair needn't be a known or workable etch. A star marks what is bound to the surface. Each gas is the one written molecule, though some would condense or form dimers, as those of Al and Ga do strongly. Plane-wave PAW DFT on slabs in the DFT code, with no zero-point terms. A learned potential proposed the structures, r²SCAN+rVV10 converged them, and any other method is a single point on those. This sort missed our check against the temperatures at which chlorosilanes begin to exchange Cl for F on fluoride powders, which tests only an order. Over 14 cases, the path's highest point over the free reagent in r²SCAN+rVV10 put 16 of 22 like pairs (73%) in the measured order, where the mark was 75% and chance gives 50%. No other reagent or sort of surface was tested. Si(CH₃)₄, which doesn't react, lay above SiCl₄ on 5 of the 5 fluorides that have both values, where the mark was 5 of 6. No single step's measured barrier was found. RPBE has no dispersion term, so can put a state that dispersion binds, as it does a large adsorbed molecule, far too high. The methods' agreement is therefore also counted without it. A search with twice the effort and another seed led DFT to a highest saddle or a product over 0.1 eV lower in 8 of 28 repeated cases (by up to 1.19 eV), and to another sort of outcome in 3. On bare oxides alone, it found a lower one in 4 of 7. "], "members": [{"member": "Al(CH₃)₂(OCH₃)", "note": "F* + Al(CH₃)₂(OCH₃) → OCH₃* + AlF(CH₃)₂. Its own record lists a doubt.", "r²SCAN+rVV10": -0.05, "HSE06-D3(BJ)": -0.08, "rev-vdW-DF2": -0.07, "RPBE": 0.14, "ωB97M-V": -0.07}, {"member": "B(OCH₃)₃", "note": "F* + B(OCH₃)₃ → OCH₃* + BF(OCH₃)₂. Its own record lists a doubt.", "r²SCAN+rVV10": 0.42, "HSE06-D3(BJ)": 0.36, "rev-vdW-DF2": 0.39, "RPBE": 0.53, "ωB97M-V": 0.42}], "agreement": {"margin": 0.03, "all methods but RPBE": {"on_each_member's_sign": {"agree": 2, "disagree": 0}, "on_each_pair's_order": {"agree": 1, "disagree": 0}}, "all methods": {"on_each_member's_sign": {"agree": 1, "disagree": 1}, "on_each_pair's_order": {"agree": 1, "disagree": 0}}, "HSE06-D3(BJ) against r²SCAN+rVV10": {"on_each_member's_sign": {"agree": 2, "disagree": 0}, "on_each_pair's_order": {"agree": 1, "disagree": 0}, "mean_difference": -0.045, "mean_absolute_difference_as_percent_of_the_mean_size": 19.1, "mean_absolute_difference_in_changes_between_members_as_percent_of_their_mean_size": 6.4}, "rev-vdW-DF2 against r²SCAN+rVV10": {"on_each_member's_sign": {"agree": 2, "disagree": 0}, "on_each_pair's_order": {"agree": 1, "disagree": 0}, "mean_difference": -0.025, "mean_absolute_difference_as_percent_of_the_mean_size": 10.6, "mean_absolute_difference_in_changes_between_members_as_percent_of_their_mean_size": 2.1}, "ωB97M-V against r²SCAN+rVV10": {"on_each_member's_sign": {"agree": 2, "disagree": 0}, "on_each_pair's_order": {"agree": 1, "disagree": 0}, "mean_difference": -0.01, "mean_absolute_difference_as_percent_of_the_mean_size": 4.3, "mean_absolute_difference_in_changes_between_members_as_percent_of_their_mean_size": 4.3}, "RPBE against r²SCAN+rVV10": {"on_each_member's_sign": {"agree": 1, "disagree": 1}, "on_each_pair's_order": {"agree": 1, "disagree": 0}, "mean_difference": 0.15, "mean_absolute_difference_as_percent_of_the_mean_size": 63.8, "mean_absolute_difference_in_changes_between_members_as_percent_of_their_mean_size": 17.0}}}]}